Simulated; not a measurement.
{"formula": "Ta2CoIrSn2", "space_group": "Pm", "property": "refractive index and optical absorption", "method": {"name": "r²SCAN by independent particles, moved to HSE06's gap, without excitons, local fields, phonons or spin–orbit coupling", "program": "dft", "known_error": "In our tests on 54 crystals with direct gaps over 1.2 eV, it missed the refractive index measured below the gap by 3% on average, while Abbe numbers were about a quarter too high, and absorption near the edge was often only half the measured."}, "notes": ["If p, d or f levels of Ir form a band edge, spin–orbit coupling mixes them, which can brighten a weak or forbidden transition, though not one that parity forbids, and can shrink the spread between polarisations.", "The onsets share the error of HSE06's gap. In our tests on eight compounds of Cr, Fe, Co or Ni without moments, HSE06's gap was always wider than the measured one, by 0.5 to 2.3 eV, about as much as it lay above plain r²SCAN's.", "Coordinates of k are in the reciprocal axes of the conventional cell.", "The remaining notes are on the crystal's structure and ground state.", "r²SCAN puts the magnetic metals Cr, Fe and Co too low in energy beside many of their compounds, so one that has been made can seem unstable, most of all where that element is among its competing phases.", "In an intermetallic compound, boride, carbide or silicide of a transition metal, the gap in r²SCAN can be too wide as well as too narrow.", "With spin–orbit coupling a gap in r²SCAN is usually too narrow, so it needn't be nearer the real one than the gap without."], "caution": "Some of these results are doubtful; see the notes after them.", "values": {"refractive_index_at_long_wavelengths": 4.17, "electronic_permittivity": 17.4, "refractive_index_at_589_nm": 5.59, "refractive_index_at_589_nm_by_polarisation": {"along b": 5.52, "at 16° from a": 5.59, "at 26° from c": 5.66}, "birefringence_at_long_wavelengths": 0.025, "birefringence_at_589_nm": 0.138, "abbe_number": null, "onset_of_direct_absorption_at_1_per_μm_eV": 1.9, "onset_above_band_gap_eV": 0.45, "onset_of_direct_absorption_at_10_per_μm_eV": 2.25, "direct_absorption_at_589_nm_per_μm": 4.3, "efficiency_of_an_ideal_solar_cell_0.5_μm_thick_by_direct_absorption_percent": 19.7}, "structure": {"cell": {"a": 7.437, "b": 4.284, "c": 14.217, "beta": 99.85}, "sites": [["Ta", "1a", 0, 0, 0], ["Ta", "1a", 0.243, 0, 0.7491], ["Ta", "1a", 0.4911, 0, 0.49], ["Ta", "1a", 0.7519, 0, 0.2496], ["Ta", "1b", 0.2416, 0.5, 0.2491], ["Ta", "1b", 0.4888, 0.5, 0.9974], ["Ta", "1b", 0.7439, 0.5, 0.7468], ["Ta", "1b", 0.9935, 0.5, 0.4897], ["Co", "1a", 0.0589, 0, 0.187], ["Co", "1a", 0.3045, 0, 0.9361], ["Co", "1a", 0.8079, 0, 0.4301], ["Co", "1b", 0.3045, 0.5, 0.4297], ["Ir", "1a", 0.5546, 0, 0.6819], ["Ir", "1b", 0.0558, 0.5, 0.6827], ["Ir", "1b", 0.558, 0.5, 0.1858], ["Ir", "1b", 0.8077, 0.5, 0.9363], ["Sn", "1a", 0.1207, 0, 0.3709], ["Sn", "1a", 0.3593, 0, 0.1206], ["Sn", "1a", 0.6079, 0, 0.8742], ["Sn", "1a", 0.8655, 0, 0.6114], ["Sn", "1b", 0.1293, 0.5, 0.8755], ["Sn", "1b", 0.3648, 0.5, 0.6117], ["Sn", "1b", 0.6214, 0.5, 0.3764], ["Sn", "1b", 0.8821, 0.5, 0.1273]], "relaxed_in": "r²SCAN", "starting_structure": "a calculated one from the Open Quantum Materials Database"}, "ground_state": {"method": "r²SCAN", "program": "dft", "energy_above_hull_meV_per_atom": 21, "magnetic_order": "none"}, "notes_on_the_results": {"notes": ["Every transition is moved up by 0.30 eV, which makes the least direct gap 1.50 eV, as in HSE06. The band gap in HSE06 is 1.45 eV, and without phonons nothing is absorbed between the two.", "The transition across r²SCAN's least direct gap, at the zone-boundary point k = (0.5, 0.5, −0.5), is forbidden or nearly so: its Kane energy 2|p|²/m is under 0.01 eV. The first transition at that point whose mean Kane energy is 1 eV or more lies 0.77 eV higher.", "Direct absorption that is under 1 per μm, but can still matter in a thick piece, begins at the least direct gap of 1.50 eV.", "Some polarisation reaches 1 per μm at 1.84 eV, and at 1.94 eV all of them do, a spread of 0.10 eV. The first polarisation lies at 18° from c and the last at 26° from a, 88° apart.", "Up to 9 eV, the mean ε₂, smoothed by 0.1 eV, has a peak of 41 at 2.8 eV.", "Light of 589 nm lies above the direct gap, so the index there is the real part of a complex one, which we haven't tested and which can change fast with the wavelength. The mean index rises by 1.6318 from 656 to 486 nm, for an Abbe number of 2.8, which doesn't count, since the crystal absorbs at or near those wavelengths.", "Sunlight (AM1.5G) offers 30.8 mA/cm² above the band gap of 1.45 eV, of which a film 500 nm thick on a mirror, with no reflection at its front, absorbs 18.7 by direct transitions. With only the radiative loss of a perfect absorber with that gap, a film's efficiency would be 19.7%.", "Spin–orbit coupling, which is left out, narrows the band gap by 0.10 eV, but hardly changes the least direct one.", "The remaining notes are on the crystal's structure and ground state.", "The ground state's band edges weren't searched for again with spin–orbit coupling, so its gap with that may be too wide."]}, "run_times": {"this_property": ["HSE06 single point with band energies (24 atoms, 40 k-points, bands at 4 k-points): 67 s on 32 vCPUs (Intel Xeon).", "r²SCAN single point with independent-particle optics (24 atoms, 40 k-points, 344 bands, k·p interpolation between the k-points): 12 min on 4 vCPUs (Intel Xeon).", "r²SCAN single point with independent-particle optics (24 atoms, 40 k-points, 1 k-point for the optics, 113 empty bands): 5.8 min on 4 vCPUs (Intel Xeon).", "Together these used 1.8 vCPU-hours."]}}